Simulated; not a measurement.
{"material": "amorphous Ti₄₁Sr₃₁Zr₂₈ oxide", "family": "amorphous high-κ oxides", "design": {"base": "Ti", "second": "Zr", "second_percent": 28, "third": "Sr", "third_percent": 31, "fourth": null, "fourth_percent": 0, "nitrogen": 0}, "nominal_atomic_percent": {"O": 62.83, "Sr": 11.52, "Ti": 15.24, "Zr": 10.41}, "method": "One cell of this glass, which learned potentials quenched from the melt and DFT then relaxed. One cell's values scatter about the glass's. Springs kept the hot anions from pairing. So fast a quench leaves more disorder than a real glass has, and the composition may really crystallise or unmix. VASP then calculated the cells in r²SCAN+rVV10 at one k-point, without spin. A cell counts as relaxed if no force is over 0.15 eV/Å. A learned potential proposes how the ions follow a strain or a field, and directions in which it slides are pinned. That can leave one cell's modulus a fifth too high. The moduli are Voigt's averages, an upper bound. Neighbours are counted within 1.32 times the cation's usual distance to its three nearest anions, and their means are over the cations. The mean bond length averages each kind of bond's median. The formation energy is from the elements' crystals and molecules, whose runs had their own cutoff and k-meshes, with no correction. The electrons' responses are plain r²SCAN's. The spectrum is of independent electrons on a finer mesh, with the empty bands raised by HSE06's shift. Tauc's line is fitted where α is 30,000 to 200,000 per cm, and no gap is given where it ends well below the cells' lowest transitions. The index is at 633 nm, from ε∞ in a finite field, with that spectrum's dispersion.", "check_against_measurements": {"summary": "Against measurements on dense films and bulk glasses of oxides and oxynitrides, this method's mean error, and its root-mean-square error in a change, were: density 1% low and 5% (45 cases); Young's modulus 18% low and 21% (29 cases); index 1% high and 3% (34 cases); dielectric constant κ 3% low and 37% (76 cases); Tauc gap 13% low and 23% (31 cases, and 1 with no value). Over amorphous materials of all sorts, they were 1% high and 2% for 50 bond lengths, and 1% high and 13% for 53 coordination numbers. No formation energy or thermal conductivity was compared.", "properties": {"density": {"bar": "met", "least_change_taken_as_resolved": "12%"}, "Young's modulus": {"bar": "missed, with an error in a change of 21% (23% among films), against a bar of 11% and 64% for predicting no change", "least_change_taken_as_resolved": "26%"}, "refractive index": {"bar": "missed, with an error in a change of 4.1% among films, against a bar of 3.5% and 19% for predicting no change", "least_change_taken_as_resolved": "7%"}, "dielectric constant κ": {"bar": "missed, with an error in a change of 37% (45% among films), against a bar of 15% and 90% for predicting no change", "least_change_taken_as_resolved": "57%"}, "Tauc gap": {"bar": "missed, with an error in a change of 23%, against a bar of 9% and 39% for predicting no change", "least_change_taken_as_resolved": "26%"}, "mean bond length": {"bar": "missed, with an error in a change of 2.7% among films, against a bar of 2% and 22% for predicting no change", "least_change_taken_as_resolved": "4%"}, "mean coordination number": {"bar": "missed, with an error in a change of 13% (15% among films), against a bar of 10% and 69% for predicting no change", "least_change_taken_as_resolved": "17%"}}}, "atoms_in_the_cell": {"O": 62, "Sr": 12, "Ti": 15, "Zr": 10}, "density_g_per_cm3": 4.465, "youngs_modulus_gpa": 83.579, "mean_coordination": 6.108, "mean_bond_length_angstrom": 2.216, "formation_energy_ev_per_atom": -3.458, "bulk_modulus_gpa": 80.046, "shear_modulus_gpa": 31.516, "failures": [], "structure_from_the_learned_potential": {"cubic_cell_side_angstrom": 11.108, "positions_angstrom": {"O": [[3.802, 9.475, 10.951], [5.891, 0.999, 5.52], [0.036, 8.231, 7.841], [7.352, 9.69, 2.517], [5.459, 3.16, 9.727], [1.522, 4.486, 1.335], [1.897, 2.036, 8.928], [4.868, 6.807, 10.421], [3.258, 5.728, 6.47], [10.522, 0.915, 5.386], [11.049, 6.67, 10.035], [2.898, 1.842, 0.684], [2.912, 7.891, 8.532], [8.04, 2.244, 10.024], [5.074, 4.218, 4.944], [0.49, 6.618, 3.026], [8.181, 1.07, 3.897], [0.514, 4.178, 4.071], [0.047, 9.112, 4.647], [7.381, 4.509, 7.261], [5.88, 1.328, 0.667], [0.82, 0.318, 3.131], [2.407, 7.119, 0.56], [8.635, 2.257, 6.67], [9.15, 6.157, 6.323], [2.764, 1.044, 5.493], [4.544, 10.801, 2.542], [10.92, 8.461, 0.776], [0.333, 6.642, 5.552], [2.399, 8.978, 2.985], [9.885, 0.605, 1.076], [6.493, 9.026, 9.217], [10.813, 2.873, 10.612], [3.09, 2.879, 3.305], [5.707, 9.503, 4.595], [2.147, 9.219, 5.934], [5.486, 1.956, 3.295], [1.028, 9.711, 9.872], [6.268, 6.719, 5.336], [3.852, 7.804, 4.81], [7.028, 6.117, 2.665], [3.058, 5.758, 3.664], [9.639, 10.126, 7.084], [5.746, 6.742, 7.959], [9.678, 5.688, 1.098], [1.144, 0.211, 7.244], [8.423, 9.562, 4.838], [8.4, 3.009, 1.501], [7.131, 4.966, 11.02], [10.426, 4.045, 7.651], [4.094, 2.555, 7.117], [7.428, 7.657, 0.292], [5.268, 8.024, 2.433], [7.353, 11.036, 7.584], [9.127, 7.24, 3.988], [9.205, 4.25, 4.608], [3.566, 10.776, 8.051], [8.095, 6.658, 8.876], [9.216, 9.567, 9.758], [7.84, 8.286, 6.945], [2.291, 4.716, 9.704], [5.192, 3.645, 1.341]], "Sr": [[9.833, 9.778, 2.595], [1.077, 5.937, 7.864], [4.328, 4.834, 8.48], [6.086, 9.92, 0.449], [1.904, 10.576, 1.054], [7.076, 3.766, 3.491], [9.344, 4.836, 9.742], [10.312, 2.183, 3.303], [5.004, 9.009, 6.953], [10.614, 1.585, 8.239], [4.465, 5.924, 1.512], [6.459, 2.094, 7.828]], "Ti": [[10.348, 5.816, 4.308], [4.237, 9.11, 3.351], [7.918, 6.119, 1.096], [6.525, 3.061, 11.062], [6.603, 7.265, 9.679], [4.358, 5.931, 5.152], [3.375, 7.912, 10.331], [9.295, 2.043, 0.298], [8.136, 9.592, 8.254], [7.302, 6.401, 6.999], [9.045, 4.079, 6.495], [2.0, 4.313, 3.117], [2.816, 1.189, 7.533], [4.48, 1.999, 1.674], [10.726, 8.563, 10.003]], "Zr": [[9.805, 8.274, 6.005], [7.118, 8.053, 3.788], [0.503, 6.513, 0.949], [1.716, 9.461, 7.917], [1.758, 3.142, 10.643], [1.788, 7.728, 4.443], [8.633, 0.343, 5.81], [6.393, 0.139, 3.651], [4.323, 2.29, 5.038], [1.091, 10.955, 5.001]]}}, "structure_relaxed_by_dft": {"cubic_cell_side_angstrom": 11.096, "positions_angstrom": {"O": [[3.791, 9.443, 10.941], [5.956, 1.012, 5.516], [0.02, 8.231, 7.814], [7.345, 9.685, 2.502], [5.455, 3.169, 9.724], [1.504, 4.465, 1.348], [1.909, 2.027, 8.927], [4.855, 6.78, 10.411], [3.243, 5.716, 6.455], [10.507, 0.903, 5.378], [11.029, 6.671, 10.031], [2.903, 1.839, 0.689], [2.9, 7.876, 8.528], [8.042, 2.24, 10.009], [5.076, 4.23, 4.916], [0.47, 6.619, 3.031], [8.199, 1.054, 3.865], [0.538, 4.193, 4.118], [0.04, 9.12, 4.646], [7.357, 4.503, 7.236], [5.889, 1.307, 0.658], [0.841, 0.348, 3.132], [2.409, 7.091, 0.583], [8.63, 2.263, 6.664], [9.144, 6.149, 6.306], [2.797, 1.025, 5.494], [4.54, 10.811, 2.51], [10.92, 8.456, 0.797], [0.329, 6.662, 5.559], [2.383, 8.995, 2.986], [9.934, 0.585, 1.045], [6.481, 9.008, 9.2], [10.806, 2.885, 10.588], [3.093, 2.874, 3.328], [5.679, 9.514, 4.577], [2.153, 9.203, 5.93], [5.489, 1.953, 3.296], [1.018, 9.708, 9.863], [6.26, 6.755, 5.347], [3.848, 7.794, 4.787], [6.99, 6.114, 2.668], [3.048, 5.763, 3.646], [9.617, 10.14, 7.093], [5.733, 6.74, 7.95], [9.661, 5.682, 1.11], [1.15, 0.212, 7.234], [8.38, 9.551, 4.843], [8.429, 2.981, 1.505], [7.128, 4.947, 11.039], [10.405, 4.053, 7.644], [4.105, 2.553, 7.107], [7.422, 7.645, 0.283], [5.247, 8.037, 2.403], [7.33, 11.031, 7.575], [9.104, 7.237, 3.977], [9.191, 4.25, 4.592], [3.565, 10.752, 8.044], [8.069, 6.613, 8.864], [9.189, 9.551, 9.775], [7.85, 8.278, 6.959], [2.295, 4.725, 9.71], [5.211, 3.617, 1.355]], "Sr": [[9.82, 9.789, 2.605], [1.061, 5.93, 7.848], [4.319, 4.83, 8.466], [6.078, 9.899, 0.434], [1.893, 10.566, 1.049], [7.077, 3.76, 3.475], [9.331, 4.815, 9.746], [10.319, 2.201, 3.308], [5.001, 8.996, 6.929], [10.6, 1.592, 8.203], [4.475, 5.906, 1.521], [6.463, 2.104, 7.829]], "Ti": [[10.327, 5.822, 4.322], [4.228, 9.121, 3.331], [7.899, 6.116, 1.107], [6.522, 3.038, 11.058], [6.578, 7.253, 9.668], [4.352, 5.938, 5.144], [3.361, 7.88, 10.33], [9.31, 2.024, 0.288], [8.133, 9.601, 8.253], [7.306, 6.399, 7.01], [9.025, 4.079, 6.483], [2.004, 4.302, 3.129], [2.826, 1.181, 7.526], [4.488, 1.963, 1.676], [10.703, 8.564, 10.026]], "Zr": [[9.808, 8.273, 6.016], [7.102, 8.045, 3.793], [0.5, 6.49, 0.957], [1.709, 9.45, 7.915], [1.763, 3.135, 10.638], [1.781, 7.724, 4.428], [8.597, 0.354, 5.798], [6.405, 0.138, 3.63], [4.342, 2.287, 5.04], [1.104, 10.949, 4.999]]}}, "run_times": ["melt and quench on the learned potential PET-MAD-S 1.6 (with VASP's single points, to correct its pressure), 6 runs (97 to 102 atoms): 7,064 to 11,314 s each on 4 vCPUs (AMD EPYC).", "r²SCAN+rVV10 relaxation in VASP, 6 runs (97 to 102 atoms): 331 to 3,085 s each on 16 vCPUs (AMD EPYC, Intel Xeon).", "r²SCAN response to a field in VASP, 4 runs (97 to 102 atoms): 992 to 2,251 s each on 16 vCPUs (AMD EPYC, Intel Xeon).", "r²SCAN+rVV10 force constants in VASP, 4 runs (97 to 102 atoms): 685 to 1,008 s each on 16 vCPUs (AMD EPYC, Intel Xeon).", "r²SCAN+rVV10 elastic constants in VASP, 6 runs (97 to 102 atoms): 1,015 to 1,769 s each on 16 vCPUs (AMD EPYC, Intel Xeon).", "HSE06 levels in VASP, 4 runs (97 to 102 atoms): 234 to 535 s each on 16 vCPUs (AMD EPYC, Intel Xeon).", "r²SCAN optical spectrum in VASP, 4 runs (97 to 102 atoms): 687 to 1,266 s each on 16 vCPUs (AMD EPYC, Intel Xeon)."]}